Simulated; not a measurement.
{"formula": "ZnCr2O4", "space_group": "P1", "property": "magnetic ground state among collinear orders", "method": {"name": "r²SCAN+U (U = 1 eV on Cr)", "program": "dft", "known_error": "On oxides and halides with a U in our tests, it told rightly whether a magnet has a net moment or is an antiferromagnet in 158 of 184, missed measured ordered moments by 0.3 μB on average, and gave an order to 10 of 11 that really have none. Its competing phases and elements may have used any of our builds. Put on one zero, their energies agreed within 0.13 meV per atom in nine of ten, but about one magnetic run in fifty ended in another state."}, "notes": ["The moments are spins alone, and a site's is that within a sphere whose radius is about 0.4 of its atom's shortest bond.", "A label such as Cr4 counts that element's sites, in the structure's order.", "In our tests on oxides, the gap in r²SCAN with a U missed measured ones by 0.5 eV on average, and was about as often too wide as too narrow.", "With a U, an order of the d orbitals can distort a crystal far more than it really does."], "caution": "Some of these results are doubtful; see the notes after them.", "values": {"magnetic_order": "antiferromagnetic", "kind_of_order_is_decided_in_this_method": false, "net_moment_μB_per_formula_unit": 0.0, "site_moments_μB": {"Cr4": [2.43, -2.43], "Cr7": [2.43, -2.43], "Cr9": [2.35, -2.35], "Cr1": [2.42, -2.42], "Cr2": [2.44, -2.44], "Cr8": [2.42, -2.42], "Cr5": [2.43, -2.43], "Cr6": [2.43, -2.43], "Cr12": [2.43, -2.43], "Cr10": [2.43, -2.43], "Cr11": [2.42, -2.42], "Cr3": [2.41, -2.41]}, "list_of_orders": [{"order": "the ground state's order (spins opposed in 2/3 of the Cr–Cr pairs at 2.95 Å, 1/3 at 5.11 Å and 1/3 at 5.17 Å)", "energy_meV_per_magnetic_atom": -17.3}, {"order": "spins opposed in 57% of the Cr–Cr pairs at 2.95 Å, 52% at 5.11 Å and 1/3 at 5.17 Å", "energy_meV_per_magnetic_atom": -14.0}, {"order": "spins opposed in 57% of the Cr–Cr pairs at 2.95 Å, 59% at 5.11 Å and 1/3 at 5.17 Å", "energy_meV_per_magnetic_atom": -14.0}, {"order": "spins opposed in 57% of the Cr–Cr pairs at 2.95 Å, 59% at 5.11 Å and 2/3 at 5.17 Å", "energy_meV_per_magnetic_atom": -13.8}, {"order": "parallel spins", "energy_meV_per_magnetic_atom": 0}]}, "structure": {"cell": {"a": 5.883, "b": 5.886, "c": 14.503, "alpha": 89.4, "beta": 89.95, "gamma": 60.03}, "sites": [["Zn", "1a", 0, 0, 0], ["Zn", "1a", 0.0011, 0.9944, 0.6224], ["Zn", "1a", 0.3285, 0.3417, 0.2892], ["Zn", "1a", 0.3313, 0.3401, 0.0437], ["Zn", "1a", 0.6699, 0.6568, 0.7051], ["Zn", "1a", 0.9966, 0.0049, 0.3736], ["Cr", "1a", 0.1731, 0.153, 0.8291], ["Cr", "1a", 0.1742, 0.6515, 0.83], ["Cr", "1a", 0.3234, 0.8476, 0.1663], ["Cr", "1a", 0.3336, 0.3261, 0.6631], ["Cr", "1a", 0.4993, 0.4986, 0.4972], ["Cr", "1a", 0.5004, 0.9997, 0.4977], ["Cr", "1a", 0.6605, 0.6734, 0.3319], ["Cr", "1a", 0.6672, 0.1554, 0.8298], ["Cr", "1a", 0.6742, 0.6509, 0.9564], ["Cr", "1a", 0.8283, 0.845, 0.1662], ["Cr", "1a", 0.8294, 0.3442, 0.1659], ["Cr", "1a", 0.9982, 0.5008, 0.4982], ["O", "1a", 0.0028, 0.9881, 0.7588], ["O", "1a", 0.0341, 0.4742, 0.7512], ["O", "1a", 0.1459, 0.1684, 0.0885], ["O", "1a", 0.1516, 0.6966, 0.0907], ["O", "1a", 0.1809, 0.1778, 0.5769], ["O", "1a", 0.1829, 0.633, 0.5778], ["O", "1a", 0.3291, 0.8239, 0.9072], ["O", "1a", 0.3302, 0.3348, 0.426], ["O", "1a", 0.3364, 0.3204, 0.9032], ["O", "1a", 0.3594, 0.8215, 0.4197], ["O", "1a", 0.4883, 0.4732, 0.7501], ["O", "1a", 0.4891, 0.0195, 0.7501], ["O", "1a", 0.5098, 0.5252, 0.2451], ["O", "1a", 0.5103, 0.9791, 0.246], ["O", "1a", 0.6372, 0.1792, 0.5776], ["O", "1a", 0.6558, 0.6867, 0.0909], ["O", "1a", 0.6652, 0.6644, 0.5701], ["O", "1a", 0.688, 0.1673, 0.0895], ["O", "1a", 0.8166, 0.3662, 0.4188], ["O", "1a", 0.8172, 0.8203, 0.4189], ["O", "1a", 0.843, 0.3105, 0.9024], ["O", "1a", 0.8462, 0.8263, 0.9075], ["O", "1a", 0.963, 0.5261, 0.2464], ["O", "1a", 0.9931, 0.0114, 0.2384]], "relaxed_in": "r²SCAN+U (U = 1 eV on Cr)", "starting_structure": "a calculated one from the Materials Project"}, "ground_state": {"method": "r²SCAN+U", "program": "dft", "energy_above_hull_meV_per_atom": 54}, "notes_on_the_results": {"notes": ["By their coarse meshes of k-points, the list's energies can be several meV off.", "The crystal's structure is within 0.1 Å of space group Cm.", "The crystal's relaxation began in space group P3m1 with 42 atoms in the primitive cell, and didn't keep that symmetry.", "The crystal lies 54 meV per atom above another structure of this formula, a measured one (COD 9003703) in space group Fd-3m.", "The magnetic order is undecided, since the states that were compared may fill their orbitals differently. The values are for the one that ends lowest. Spins are opposed in all of the Cr2–Cr8 pairs at 2.91 Å and in all of the Cr1–Cr8 pairs at 2.91 Å.", "This is the lowest state found from 81 collinear starts. The list's distances and energies, per Cr, are from rougher runs with fewer k-points, on the structure relaxed from parallel spins. With the two compared states relaxed and with the full k-points, this state lies 21 meV per Cr below parallel spins. The list leaves out further states, from −13.2 up.", "This order drops a symmetry axis through the Cr ions, whose partly filled d level can then take a filling of its orbitals that parallel spins may have missed. So its difference from parallel spins may not be a coupling of the spins, and the order is in doubt.", "The electrons with a U may settle in several states, and this is the lowest that a search found in this cell. The orbitals with a U have less symmetry than the starting structure, and the atoms were free to follow."]}}